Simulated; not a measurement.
{"series": "S replaced by F (1/4 for each (1×1) cell), on bare (0001) faces of the class: layered", "what_changes": "the material, and with it the slab's cell and thickness", "about": "These values are gathered from the members' own records, and the series may have further members that aren't given here. A pair of members is compared in the methods that have both. The methods disagree on it if two put it in opposite orders, each by more than any stated margin, and it's otherwise too close to tell if one is within that margin. Signs are counted likewise. A percentage is null where the mean size is within the margin. Agreement between methods doesn't show that they're right.", "quantities": [{"quantity": "the mean energy of S(surface) + HF(g) + 1/2 H₂(g) → F(surface) + H₂S(g), in eV", "methods_and_checks": ["r²SCAN+rVV10, on the lowest structures that a search on learned potentials and DFT's relaxations found. A mean or a change counts from the starting surface. RPBE, rev-vdW-DF2 and HSE06 are single points on the r²SCAN+rVV10 structures and lattice, and of those only rev-vdW-DF2 has dispersion. The cell keeps the untreated lattice, so a modified layer can be strained. Energies have no zero-point, thermal or spin–orbit terms, and none is a barrier. These values haven't been checked against measurements."], "members": [{"member": "a monolayer of MoS₂, at 2.9 per nm²", "note": "The added atoms lie on the surface, and break none of its back bonds.", "r²SCAN+rVV10": 1.97, "RPBE": 1.86, "rev-vdW-DF2": 2.13, "HSE06": 2.13}, {"member": "a monolayer of WS₂, at 2.9 per nm²", "note": "The added atoms lie on the surface, and break none of its back bonds.", "r²SCAN+rVV10": 2.18, "RPBE": 2.01, "rev-vdW-DF2": 2.27, "HSE06": 2.37}], "agreement": {"margin": 0.03, "all methods": {"on_each_member's_sign": {"agree": 2, "disagree": 0}, "on_each_pair's_order": {"agree": 1, "disagree": 0}}, "RPBE against r²SCAN+rVV10": {"on_each_member's_sign": {"agree": 2, "disagree": 0}, "on_each_pair's_order": {"agree": 1, "disagree": 0}, "mean_difference": -0.14, "mean_absolute_difference_as_percent_of_the_mean_size": 6.7, "mean_absolute_difference_in_changes_between_members_as_percent_of_their_mean_size": 28.6}, "rev-vdW-DF2 against r²SCAN+rVV10": {"on_each_member's_sign": {"agree": 2, "disagree": 0}, "on_each_pair's_order": {"agree": 1, "disagree": 0}, "mean_difference": 0.125, "mean_absolute_difference_as_percent_of_the_mean_size": 6.0, "mean_absolute_difference_in_changes_between_members_as_percent_of_their_mean_size": 33.3}, "HSE06 against r²SCAN+rVV10": {"on_each_member's_sign": {"agree": 2, "disagree": 0}, "on_each_pair's_order": {"agree": 1, "disagree": 0}, "mean_difference": 0.175, "mean_absolute_difference_as_percent_of_the_mean_size": 8.4, "mean_absolute_difference_in_changes_between_members_as_percent_of_their_mean_size": 14.3}}}, {"quantity": "the rise of the vacuum level over the slab's inside, in eV", "methods_and_checks": ["r²SCAN+rVV10, on the lowest structures that a search on learned potentials and DFT's relaxations found. A mean or a change counts from the starting surface. RPBE, rev-vdW-DF2 and HSE06 are single points on the r²SCAN+rVV10 structures and lattice, and of those only rev-vdW-DF2 has dispersion. The cell keeps the untreated lattice, so a modified layer can be strained. Energies have no zero-point, thermal or spin–orbit terms, and none is a barrier. These values haven't been checked against measurements."], "members": [{"member": "a monolayer of MoS₂, at 2.9 per nm²", "r²SCAN+rVV10": 0.12, "RPBE": 0.12, "rev-vdW-DF2": 0.12, "HSE06": 0.13}, {"member": "a monolayer of WS₂, at 2.9 per nm²", "r²SCAN+rVV10": 0.17, "RPBE": 0.16, "rev-vdW-DF2": 0.16, "HSE06": 0.19}], "agreement": {"margin": 0.03, "all methods": {"on_each_member's_sign": {"agree": 2, "disagree": 0}, "on_each_pair's_order": {"agree": 1, "disagree": 0}}, "RPBE against r²SCAN+rVV10": {"on_each_member's_sign": {"agree": 2, "disagree": 0}, "on_each_pair's_order": {"agree": 1, "disagree": 0}, "mean_difference": -0.005, "mean_absolute_difference_as_percent_of_the_mean_size": 3.4, "mean_absolute_difference_in_changes_between_members_as_percent_of_their_mean_size": 20.0}, "rev-vdW-DF2 against r²SCAN+rVV10": {"on_each_member's_sign": {"agree": 2, "disagree": 0}, "on_each_pair's_order": {"agree": 1, "disagree": 0}, "mean_difference": -0.005, "mean_absolute_difference_as_percent_of_the_mean_size": 3.4, "mean_absolute_difference_in_changes_between_members_as_percent_of_their_mean_size": 20.0}, "HSE06 against r²SCAN+rVV10": {"on_each_member's_sign": {"agree": 2, "disagree": 0}, "on_each_pair's_order": {"agree": 1, "disagree": 0}, "mean_difference": 0.015, "mean_absolute_difference_as_percent_of_the_mean_size": 10.3, "mean_absolute_difference_in_changes_between_members_as_percent_of_their_mean_size": 20.0}}}]}